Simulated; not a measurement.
{"formula": "Ba2In2O5", "space_group": "Ima2", "property": "barrier to an ion's migration", "of": {"ion": "Ba", "charge": 2, "mechanism": "vacancy", "path": "the easiest"}, "method": {"name": "r²SCAN in a supercell, on paths from nudged elastic bands in the learned potential PET-MAD", "program": "The DFT code, with UPET 0.3.1 and ASE 3.30 for the paths", "known_error": "For doubly charged ions in crystals without moments we have compared only four barriers with measurements, which plain r²SCAN missed by 0.1 to 0.3 eV, three of them too low."}, "notes": ["The barrier is the least energy, above the lowest form of one isolated vacancy, at which the hops that were found join into an endless path. The energy to make the vacancy, its binding to other defects, and zero-point motion are left out.", "The supercell has 72 atoms and repeats every 8.6 Å, with the crystal's lattice held. The vacancy is made by removing Ba²⁺, against a uniform background charge, so no polaron goes with it.", "The potential's own figures and the size corrections come from structures that the learned potential PET-MAD relaxed and DFT didn't. The potential was trained on r²SCAN, and has no notion of charge.", "Each energy has its own size correction, for the strain between the defect and its periodic copies, which the potential finds in a cell of 288 atoms. By a sum over point charges, the charge's interaction with its copies makes the barrier too high by about 2.9 eV divided by the static permittivity, which wasn't calculated.", "The search follows a limited number of forms and hops, and can miss a lower path.", "Fixed settings of the search for hops, unless a run says otherwise: BFGS relaxes the defect's forms to 0.015 eV/Å or for 150 steps, whichever comes first. Each hop is first relaxed halfway along, in up to 5 of the roomiest ways past the atoms in between. Only hops that may bear on a barrier, and a few more, get a band, by one of those ways. Another way gets one only if its middle lies below that band's top, so a lower way can be missed. A band starts with 5 to 9 images between its ends, and has springs of 1 eV/Å² and the improved tangent. FIRE moves it to 0.3 eV/Å or for 25 steps, and then, with its top image climbing and looser limits for the others, to 0.04 eV/Å or for 80 steps. A band that passes a resting place is split there. A top image that hasn't settled is then moved on its own, by BFGS. A hop is given up if its ends relax to other places, if over 0.12 eV/Å is left on its top image, or if an atom jumps over 2.2 Å between images. In a larger cell BFGS relaxes each form and saddle to 0.01 eV/Å or for 110 steps, with a saddle kept from moving along its unstable mode, or along its band if none is found. It counts as lost there if its fastest atom's distance to one of its 4 nearest neighbours changes by over 0.3 Å. Any band still running 120 minutes into the search is stopped, and so is any relaxation at 180 minutes.", "Fixed settings of the denser bands in PET-MAD: up to 12 hops that still have no saddle, and may decide the easiest path or the barrier that was asked for, get such bands from two starts, and keep the lower. Those have 7 to 35 images between their ends, whatever number the run has set, and springs of 5 eV/Å². FIRE moves them whole for up to 250 steps, and only then do their top images climb, by BFGS. They are given up 220 minutes into the search, and in this potential the search's other two limits on time are 180 minutes longer than usual.", "Fixed settings of DFT's correction of a hop: it takes up to 10 quasi-Newton steps, which start from the potential's force constants and move no atom over 0.2 Å. They end once the next is predicted to change the energy by under 0.02 eV, or 0.06 after the last that is allowed, and that change is added. A saddle whose first forces reach 0.15 eV/Å (rms) is also tested by a step off it, if any step is left.", "The remaining notes are on the crystal's structure and ground state.", "The gap of an oxide of Zn, Cd, In or tetravalent Sn in r²SCAN is often half the real one."], "caution": "The crystal's structure or ground state is in some doubt; see the notes after the results.", "structure": {"cell": {"a": 16.709, "b": 6.135, "c": 5.983}, "sites": [["Ba", "8c", 0.1089, 0.0153, 0], ["In", "4a", 0, 0, 0.4952], ["In", "4b", 0.25, 0.5633, 0.0263], ["O", "4b", 0.25, 0.6332, 0.3687], ["O", "8c", 0.0081, 0.7459, 0.2488], ["O", "8c", 0.1371, 0.0537, 0.4742]], "relaxed_in": "r²SCAN", "starting_structure": "a calculated one from the Materials Project"}, "values": {"barrier_eV": 1.74, "path_crosses_the_crystal": "along c", "hops_calculated_in_DFT": [{"between": "two Ba sites", "length_Å": 4.15, "direction": "along ⟨011⟩", "saddle_above_the_lowest_form_eV": 1.74}], "neighbours_of_the_moving_ion": {"at_the_limiting_saddle": "3 O at 2.46 to 2.49 Å, 1 more O at 2.97 Å and 4 In at 3.21 to 3.46 Å", "nearest_other_atom_there": "O at 3.57 Å", "nearest_O_there_had_they_not_moved": "1.90 to 2.41 Å", "nearest_O_when_it_is_on_its_lattice_site": "7 at 2.65 to 2.89 Å"}, "size_correction_in_the_barrier_eV": -0.25, "by_the_learned_potential_alone": {"barrier_eV": 1.71, "energies_along_the_limiting_hop_without_size_correction_eV": [0.0, 0.32, 0.92, 1.57, 1.96, 1.63, 0.99, 0.29, 0.01], "limiting_hop_bows_by_Å": 0.6}}, "ground_state": {"method": "r²SCAN", "program": "dft", "energy_above_hull_meV_per_atom": 1, "magnetic_order": "none"}, "notes_on_the_results": {"notes": ["On the potential's vacancy and saddle, r²SCAN found forces of 0.24 eV/Å (rms). Relaxing them in r²SCAN moved atoms by up to 0.16 Å. That took 1 step for the vacancy and 2 steps for the saddle.", "Of 7 candidate hops, the potential has a finished band for 6. The search dropped 1 of the 7 beforehand, for lying over about 5 eV halfway or for sliding to another resting place. With no correction for the cell's size, it has the limiting hop's top at 1.96 eV. The lowest hops that this calculation left to the potential are one of 4.71 Å along a, with its top at 2.44 eV; one of 4.42 Å along ⟨011⟩, at 2.86 eV; one of 3.65 Å along a, at 2.89 eV.", "By the potential alone, on structures that it relaxed and with its size corrections, joining hops into one network in the bc plane takes 0.92 eV more than its own easiest path.", "Joining hops into one network in all three directions takes 2.48 eV, by a calculation that rests partly on structures which only the potential relaxed.", "In the supercell the potential has 1.96 eV for the saddle that limits its own easiest path, and on the same structures, with no atom moved, a second potential, PET-OMat, has 1.91 eV.", "The remaining notes are on the crystal's structure and ground state.", "Learned potentials relaxed some other structures of this formula and put them higher, and DFT didn't calculate them, so one may still be lower."]}, "run_times": {"this_property": ["The learned potential PET-MAD, relaxations and nudged elastic bands for a vacancy's hops, then single points of the smaller cell in PET-OMat (71 atoms, at least 6 paths, minima and saddles relaxed again with 287 atoms): 26 min on 16 vCPUs (Intel Xeon).", "The learned potential PET-MAD, finite-difference Hessian to precondition DFT's steps, 2 runs (71 atoms): 62 to 63 s each on 4 vCPUs (Intel Xeon).", "r²SCAN single point, 2 runs (71 atoms, 1 k-point, charged cell): 23 to 25 s each on 4 vCPUs (AMD EPYC).", "r²SCAN single point, 4 runs (71 atoms, 1 k-point, charged cell): 22 to 25 s each on 4 vCPUs (AMD EPYC), summing to 94 s.", "Together these used 7.2 vCPU-hours."]}}